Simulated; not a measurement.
{"material": "Ni₃Ga on 6H-SiC(000-1)", "family": "contacts to silicon carbide", "design": {"semiconductor": "6H-SiC", "face": "(000-1)", "contact": "Ni3Ga"}, "name": "Ni₃Ga on 6H-SiC(000-1)", "semiconductor": "6H-SiC", "semiconductor_face": "(000-1)", "contact": "Ni3Ga", "contact_structure": "Cu₃Au type", "contact_space_group": "Pm-3m", "spin": "collinear, started from parallel moments", "terminating_element": null, "segregated_element": null, "method": "Periodic cells of alternating semiconductor and contact, each with two interfaces and its own orientation of the contact, which takes the strain. The learned potential PET-MAD chose each cell's endings and arrangement. Our DFT code then relaxed all but the semiconductor's middle in r²SCAN (PAW, 480 eV). A barrier joins r²SCAN's Fermi level to the bulk's HSE06 band edges through the electrostatic potential in that middle, with spin–orbit coupling in the valence edge. It is the named face's, and the interface energy is the mean of that face's and the opposite one's. The interface energy is against the bulk semiconductor and the strained contact, whose strain energy is r²SCAN's, at the chemical potentials given, which are in the middle of any range that is left free, and against the pure element for any added atoms. What any stress in that crystal adds to their difference is taken out. The comparison with measurements doesn't test that strain energy. The interface energy with no reservoir has each cell at the potentials that favour it least, of those that the two crystals allow. A relaxation has settled once its forces are under 0.12 eV/Å and the next step promises under 0.03 eV, or once they are under 0.35 eV/Å and two steps have gained under 0.03 eV.", "check_against_measurements": {"summary": "This method failed its comparison with measurements on such contacts. Against 8 published barriers of cleanly laid or reacted contacts on bare 6H-SiC, it was 0.39 eV off (root mean square), and 0.18 eV too high on average. Seven more, on oxygen-covered 3C-SiC, were 0.71 eV too low. Over all 15, the difference between two contacts was 0.51 eV off, which is worse than the 0.41 eV of predicting none, and had the right sign in only 12 of 23 pairs that differ by 0.2 eV or more. Most compounds, and interface energies, are unchecked. The calculated gaps are 0.11 to 0.14 eV under the measured ones in Hara's thesis (Kyoto University). So these values are this method's, and aren't known to be a real contact's.", "properties": {}}, "notes": ["with one cell, the barrier is that of the arrangement found, and another search could give a different one", "on this polar face the barrier is rough, as the potential's slope in the semiconductor's middle is followed in a straight line to the face", "every interface is clean and at 0 K; the search lets the outer 3 to 4 Å of each crystal mix, which for a reactive metal can take up most or all of the contact, as that may be only 11 Å thick", "the search is short and can miss the lowest arrangement, and the barriers have no image lowering or band bending", "the k-mesh is shifted to leave out the zone's centre, so states at a band's very edge aren't sampled; a negative barrier means that the Fermi level lies in the band, and its size is rough", "VASP supplied the band edges' small steps from the k-mesh to the true extrema, and the spin–orbit shift", "the search could add or remove outer atoms, so the element that meets the contact needn't be the one that usually ends this face"], "electron_barrier_eV": 0.82, "hole_barrier_eV": 2.09, "hse06_band_gap_eV": 2.91, "interface_energy_J_per_m2": 1.07, "interface_energy_with_no_reservoir_J_per_m2": 1.64, "values_are": "means over the cells", "cells_without_a_result": 0, "barrier_standard_error_eV": 0.27, "barrier_standard_error_is": "from the 0.27 eV by which such a contact's cells usually scatter", "chemical_potentials_against_the_elements_eV": {"Si": -0.36, "C": -0.36, "Ni": -0.19, "Ga": -0.56}, "cells": [{"contact_face": "(100)", "contact_strains_percent": [6.5, 2.5], "area_angstrom2": 41.0, "formula": "C40Ga12Ni42Si45", "electron_barrier_eV": 0.82, "hole_barrier_eV": 2.09, "interface_energy_J_per_m2": 1.07, "rough_electron_barrier_at_the_opposite_face_eV": 1.07, "k_mesh": [6, 4, 1], "largest_force_eV_per_angstrom": 0.049, "relaxation_settled": true, "thickest_mixed_layer_angstrom": 0.0, "contact_atoms": 54, "contact_atoms_over_3.6_angstrom_from_the_semiconductors": 34, "structure_from_the_learned_potential": {"lattice_angstrom": [[4.615, 2.664, 0.0], [-6.153, 5.329, 0.0], [1.4, -3.632, 36.615]], "species": ["Ga", "Ni", "Ga", "Ni", "Ni", "Ga", "Ni", "Ni", "Ni", "Ni", "Ni", "Ni", "Si", "Si", "Si", "Si", "Si", "C", "C", "C", "C", "C", "Si", "Si", "Si", "Si", "Si", "C", "C", "C", "C", "C", "Si", "Si", "Si", "Si", "Si", "C", "C", "C", "C", "C", "Si", "Si", "Si", "Si", "Si", "C", "C", "C", "C", "C", "Si", "Si", "Si", "Si", "Si", "C", "C", "C", "C", "C", "Si", "Si", "Si", "Si", "Si", "C", "C", "C", "C", "C", "Si", "Si", "Si", "Si", "Si", "C", "C", "C", "C", "C", "Si", "Si", "Si", "Si", "Si", "C", "C", "C", "C", "C", "Si", "Si", "Si", "Si", "Si", "Ni", "Ni", "Ni", "Ni", "Ni", "Ni", "Ni", "Ni", "Ga", "Ga", "Ga", "Ni", "Ni", "Ni", "Ni", "Ni", "Ni", "Ni", "Ga", "Ni", "Ga", "Ni", "Ga", "Ni", "Ni", "Ni", "Ni", "Ni", "Ni", "Ni", "Ga", "Ni", "Ga", "Ni", "Ga", "Ni", "Ni", "Ni", "Ni", "Ni", "Ni", "Ni"], "cartesian_positions_angstrom": [[2.463, 2.296, -13.864], [0.144, 0.968, -13.845], [-4.617, 4.145, -13.857], [1.263, 4.573, -13.842], [-2.515, 5.356, -13.82], [-1.248, 3.111, -13.816], [-0.638, 4.942, -12.406], [0.629, 2.816, -12.338], [-1.854, 7.114, -12.313], [3.014, 3.937, -12.049], [-4.301, 5.979, -12.029], [-3.015, 3.604, -11.96], [1.468, 4.427, -10.447], [0.016, 1.781, -10.41], [-4.658, 4.403, -10.402], [-3.058, 7.104, -10.378], [-1.527, 4.462, -10.378], [3.059, 3.559, -9.804], [-4.618, 6.202, -9.78], [-3.095, 3.544, -9.78], [-0.02, 3.543, -9.731], [-1.551, 6.212, -9.705], [3.072, 3.566, -7.891], [-3.078, 3.55, -7.881], [-4.61, 6.212, -7.877], [0.002, 3.551, -7.853], [-1.54, 6.22, -7.835], [1.548, 2.661, -7.26], [-0.004, 0.013, -7.256], [-1.542, 2.667, -7.254], [-3.081, 5.322, -7.249], [0.005, 5.33, -7.242], [-3.078, 5.327, -5.35], [-1.54, 2.664, -5.353], [0.005, 5.33, -5.347], [-0.001, 0.007, -5.353], [1.543, 2.664, -5.356], [1.539, 0.889, -4.723], [-3.075, 3.553, -4.718], [-1.538, 6.22, -4.726], [3.076, 3.554, -4.722], [0.002, 3.551, -4.726], [1.538, 0.888, -2.831], [-3.077, 3.553, -2.831], [-1.538, 6.217, -2.831], [3.077, 3.553, -2.831], [0.0, 3.553, -2.831], [0.0, 1.776, -2.204], [-4.615, 4.441, -2.204], [-3.077, 7.105, -2.204], [1.538, 4.441, -2.204], [-1.538, 4.441, -2.204], [0.0, 1.776, -0.317], [-4.615, 4.441, -0.317], [-3.077, 7.105, -0.317], [1.538, 4.441, -0.317], [-1.538, 4.441, -0.317], [-3.077, 5.329, 0.307], [-1.538, 2.664, 0.307], [0.0, 5.329, 0.307], [0.0, 0.0, 0.307], [1.538, 2.664, 0.307], [-3.077, 5.329, 2.2], [-1.538, 2.664, 2.2], [0.0, 5.329, 2.2], [0.0, 0.0, 2.2], [1.538, 2.664, 2.2], [0.0, 1.776, 2.831], [-4.615, 4.441, 2.831], [-3.077, 7.105, 2.831], [1.538, 4.441, 2.831], [-1.538, 4.441, 2.831], [-0.002, 1.777, 4.703], [-4.608, 4.435, 4.726], [-3.076, 7.101, 4.703], [1.538, 4.446, 4.726], [-1.546, 4.435, 4.712], [1.535, 0.895, 5.335], [-3.068, 3.555, 5.411], [-1.54, 6.206, 5.333], [3.083, 3.544, 5.335], [-0.01, 3.554, 5.333], [-0.017, 3.555, 7.204], [-1.543, 6.196, 7.203], [3.091, 3.525, 7.208], [1.523, 0.91, 7.208], [-3.063, 3.556, 7.342], [-1.506, 7.945, 7.823], [1.516, 2.712, 7.824], [-0.015, 5.317, 7.868], [-3.107, 5.399, 7.903], [-1.489, 2.599, 7.903], [1.35, 3.03, 9.682], [-1.316, 7.646, 9.682], [-3.372, 5.895, 9.754], [-0.02, 5.315, 9.763], [-1.192, 2.117, 9.758], [0.778, 1.343, 10.971], [3.089, 2.659, 10.974], [-4.144, 4.398, 11.115], [1.739, 4.864, 11.119], [-1.73, 5.788, 11.157], [-0.465, 3.597, 11.156], [-1.01, 1.755, 12.786], [-3.601, 6.238, 12.786], [-2.311, 3.994, 12.803], [-1.282, 7.581, 12.855], [1.307, 3.088, 12.856], [0.018, 5.338, 12.872], [0.776, 1.335, 14.492], [-4.084, 4.459, 14.476], [-1.802, 5.772, 14.46], [-0.516, 3.539, 14.464], [1.822, 4.889, 14.471], [3.085, 2.663, 14.485], [-1.278, 7.541, 16.143], [-3.575, 6.222, 16.146], [-2.296, 4.0, 16.139], [0.007, 5.329, 16.118], [1.293, 3.12, 16.142], [-1.019, 1.775, 16.146], [0.78, 1.334, 17.782], [-4.094, 4.432, 17.788], [-1.789, 5.775, 17.808], [-0.502, 3.561, 17.791], [1.808, 4.885, 17.805], [3.085, 2.665, 17.817], [-1.247, 7.566, 19.454], [-3.605, 6.205, 19.459], [-2.299, 3.999, 19.455], [0.013, 5.329, 19.454], [1.27, 3.093, 19.458], [-0.991, 1.792, 19.454], [0.773, 1.327, 21.2], [-4.106, 4.457, 21.151], [-1.774, 5.764, 21.072], [-0.492, 3.534, 21.149], [1.798, 4.901, 21.075], [3.095, 2.666, 21.046]]}, "structure_relaxed_in_r2scan": {"lattice_angstrom": [[4.615, 2.664, 0.0], [-6.153, 5.329, 0.0], [1.445, -3.625, 36.656]], "species": ["Ga", "Ni", "Ga", "Ni", "Ni", "Ga", "Ni", "Ni", "Ni", "Ni", "Ni", "Ni", "Si", "Si", "Si", "Si", "Si", "C", "C", "C", "C", "C", "Si", "Si", "Si", "Si", "Si", "C", "C", "C", "C", "C", "Si", "Si", "Si", "Si", "Si", "C", "C", "C", "C", "C", "Si", "Si", "Si", "Si", "Si", "C", "C", "C", "C", "C", "Si", "Si", "Si", "Si", "Si", "C", "C", "C", "C", "C", "Si", "Si", "Si", "Si", "Si", "C", "C", "C", "C", "C", "Si", "Si", "Si", "Si", "Si", "C", "C", "C", "C", "C", "Si", "Si", "Si", "Si", "Si", "C", "C", "C", "C", "C", "Si", "Si", "Si", "Si", "Si", "Ni", "Ni", "Ni", "Ni", "Ni", "Ni", "Ni", "Ni", "Ga", "Ga", "Ga", "Ni", "Ni", "Ni", "Ni", "Ni", "Ni", "Ni", "Ga", "Ni", "Ga", "Ni", "Ga", "Ni", "Ni", "Ni", "Ni", "Ni", "Ni", "Ni", "Ga", "Ni", "Ga", "Ni", "Ga", "Ni", "Ni", "Ni", "Ni", "Ni", "Ni", "Ni"], "cartesian_positions_angstrom": [[2.401, 2.296, -13.902], [0.111, 0.966, -13.883], [-4.659, 4.134, -13.873], [1.22, 4.572, -13.855], [-2.572, 5.337, -13.828], [-1.291, 3.109, -13.836], [-0.681, 4.948, -12.428], [0.592, 2.8, -12.376], [-1.935, 7.124, -12.381], [2.973, 3.956, -12.084], [-4.335, 5.954, -12.049], [-3.035, 3.598, -11.956], [1.47, 4.414, -10.438], [0.021, 1.799, -10.422], [-4.658, 4.404, -10.398], [-3.024, 7.088, -10.392], [-1.505, 4.47, -10.382], [3.074, 3.547, -9.805], [-4.608, 6.214, -9.785], [-3.08, 3.544, -9.784], [-0.018, 3.545, -9.705], [-1.533, 6.206, -9.677], [3.079, 3.561, -7.896], [-3.071, 3.551, -7.887], [-4.602, 6.214, -7.883], [0.006, 3.551, -7.845], [-1.528, 6.219, -7.825], [1.553, 2.661, -7.253], [0.004, 0.014, -7.249], [-1.539, 2.663, -7.249], [-3.074, 5.323, -7.242], [0.016, 5.33, -7.229], [-3.076, 5.326, -5.349], [-1.538, 2.663, -5.353], [0.009, 5.33, -5.343], [0.003, 0.008, -5.353], [1.547, 2.662, -5.355], [1.542, 0.889, -4.718], [-3.071, 3.554, -4.713], [-1.536, 6.22, -4.721], [3.079, 3.554, -4.718], [0.004, 3.55, -4.722], [1.538, 0.888, -2.831], [-3.077, 3.553, -2.831], [-1.538, 6.217, -2.831], [3.077, 3.553, -2.831], [0.0, 3.553, -2.831], [0.0, 1.776, -2.204], [-4.615, 4.441, -2.204], [-3.077, 7.105, -2.204], [1.538, 4.441, -2.204], [-1.538, 4.441, -2.204], [0.0, 1.776, -0.317], [-4.615, 4.441, -0.317], [-3.077, 7.105, -0.317], [1.538, 4.441, -0.317], [-1.538, 4.441, -0.317], [-3.077, 5.329, 0.307], [-1.538, 2.664, 0.307], [0.0, 5.329, 0.307], [0.0, 0.0, 0.307], [1.538, 2.664, 0.307], [-3.077, 5.329, 2.2], [-1.538, 2.664, 2.2], [0.0, 5.329, 2.2], [0.0, 0.0, 2.2], [1.538, 2.664, 2.2], [0.0, 1.776, 2.831], [-4.615, 4.441, 2.831], [-3.077, 7.105, 2.831], [1.538, 4.441, 2.831], [-1.538, 4.441, 2.831], [-0.002, 1.778, 4.705], [-4.61, 4.437, 4.73], [-3.076, 7.102, 4.705], [1.538, 4.446, 4.73], [-1.547, 4.435, 4.713], [1.534, 0.897, 5.331], [-3.068, 3.556, 5.407], [-1.542, 6.204, 5.328], [3.084, 3.544, 5.331], [-0.013, 3.555, 5.328], [-0.014, 3.556, 7.203], [-1.543, 6.2, 7.202], [3.09, 3.526, 7.206], [1.523, 0.91, 7.207], [-3.067, 3.556, 7.346], [-1.506, 7.944, 7.816], [1.514, 2.715, 7.816], [-0.02, 5.316, 7.87], [-3.108, 5.405, 7.902], [-1.485, 2.597, 7.902], [1.362, 3.023, 9.674], [-1.322, 7.654, 9.674], [-3.365, 5.887, 9.76], [-0.021, 5.313, 9.762], [-1.197, 2.133, 9.76], [0.788, 1.34, 10.953], [3.095, 2.673, 10.965], [-4.143, 4.394, 11.118], [1.735, 4.87, 11.117], [-1.719, 5.797, 11.15], [-0.453, 3.601, 11.155], [-1.003, 1.75, 12.798], [-3.597, 6.245, 12.797], [-2.304, 3.996, 12.8], [-1.277, 7.582, 12.854], [1.312, 3.09, 12.854], [0.018, 5.338, 12.893], [0.78, 1.336, 14.505], [-4.082, 4.467, 14.483], [-1.806, 5.776, 14.47], [-0.51, 3.536, 14.474], [1.83, 4.889, 14.477], [3.088, 2.665, 14.502], [-1.273, 7.535, 16.154], [-3.575, 6.222, 16.148], [-2.295, 4.001, 16.146], [0.009, 5.332, 16.113], [1.293, 3.128, 16.153], [-1.016, 1.777, 16.145], [0.78, 1.335, 17.788], [-4.09, 4.432, 17.808], [-1.787, 5.776, 17.825], [-0.504, 3.565, 17.802], [1.807, 4.887, 17.822], [3.086, 2.669, 17.83], [-1.246, 7.577, 19.471], [-3.609, 6.209, 19.486], [-2.294, 3.999, 19.477], [0.012, 5.324, 19.486], [1.263, 3.085, 19.475], [-0.987, 1.797, 19.48], [0.767, 1.331, 21.236], [-4.106, 4.464, 21.167], [-1.774, 5.774, 21.088], [-0.496, 3.532, 21.187], [1.803, 4.892, 21.088], [3.092, 2.67, 21.062]]}}], "notes_on_the_results": {"notes": ["the search could add or remove atoms at the chemical potentials given, as if from a reservoir, and the interface energy includes what that gained; had the two crystals been their only source, with pure elements left over, the same cells would give 1.64 J/m², or less if those elements reacted in turn", "the learned potential has no spin; in r²SCAN the moments were started parallel, and some may have turned over; no other start was tried, though another order may lie lower, and the real crystal may be antiferromagnetic or nonmagnetic"]}, "run_times": ["structure search with the learned potential PET-MAD, 3 runs (79 to 213 atoms): 321 to 813 s each on 16 vCPUs (AMD EPYC, Intel Xeon).", "r²SCAN relaxation in our DFT code (139 atoms): 568 s on 16 vCPUs (Intel Xeon).", "r²SCAN single point in our DFT code (139 atoms): 7,648 s on 16 vCPUs (Intel Xeon).", "r²SCAN relaxation of the bulk contact, strained and unstrained, in our DFT code (4 atoms): 64 s on 4 vCPUs (AMD EPYC)."]}